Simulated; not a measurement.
{"formula": "LaCuO3", "space_group": "R-3c", "property": "band gap and magnetic moments under pressure", "method": {"name": "r²SCAN, from cells of slightly less and more volume with the shape and atoms relaxed, at 0 K", "program": "dft", "known_error": "In our tests of r²SCAN on nine mostly stiff crystals without moments, the gap's dE/d ln V was on average 1.0 eV from the measured one and its dE/dP 7 meV per GPa, though a soft crystal's error per GPa can be many times that, and those tests say nothing of a magnet's slopes."}, "notes": ["The remaining notes are on the crystal's structure and ground state.", "The measured crystal that matches it was made under high pressure, and may be only metastable at normal pressure.", "r²SCAN can choose the wrong magnetic order, or give one to a crystal that really has none."], "caution": "Some of these results are doubtful; see the notes after them.", "structure": {"cell": {"a": 5.495, "c": 13.177}, "sites": [["La", "6a", 0, 0, 0.25], ["Cu", "6b", 0, 0, 0], ["O", "18e", 0.4471, 0, 0.25]], "relaxed_in": "r²SCAN", "starting_structure": "a measured one from the Crystallography Open Database"}, "values": {"gap_slope_with_pressure_meV_per_GPa": -3.3, "gap_slope_with_log_volume_eV": 0.58, "least_direct_gap_slope_with_log_volume_eV": -0.86, "log_moment_slope_with_log_volume": 0.62, "hydrostatic_bulk_modulus_GPa": 175}, "ground_state": {"method": "r²SCAN", "program": "dft", "energy_above_hull_meV_per_atom": 0, "band_gap_eV": 0.45, "magnetic_order": "antiferromagnetic"}, "notes_on_the_results": {"notes": ["With 2% less and more volume (steps of 0.02 in ln V), and the shape and atoms relaxed, in the same magnetic order, the pressure changes by +3.67 and −3.34 GPa, which is a bulk modulus of 175 GPa. Each 1% of volume changes a by 0.35% and c by 0.30%.", "The r²SCAN gap changes by −12 meV when squeezed and by +11 meV when stretched, so dE/d ln V is 0.58 eV and dE/dP is −3.3 meV per GPa.", "The least direct gap changes by +17 meV when squeezed and by −18 meV when stretched, so its dE/d ln V is −0.86 eV and its dE/dP is 4.9 meV per GPa.", "The integral of the spin density's size, which is 0.20 μB per atom, changes by −1.24% when squeezed and by +1.25% when stretched, so d ln m/d ln V is 0.62.", "A slope of under 1 eV in the volume is within the method's error, so even its sign is unsure.", "The remaining notes are on the crystal's structure and ground state.", "Without a U, the gap in r²SCAN of a compound with moments on an open d shell can be several times too narrow."]}, "run_times": {"this_property": ["r²SCAN relaxation in a fixed cell, 5 runs (10 atoms, 7×7×7 k-mesh, spin-polarised): from 10 s to 28 s (both of those: 1 step) on 16 vCPUs, summing to 90 s.", "r²SCAN single point with band energies, 3 runs (10 atoms, 7×7×7 k-mesh, bands at 50 k-points, spin-polarised): 8 to 25 s each on 16 vCPUs, summing to 48 s.", "Together these used 37 vCPU-minutes."]}}